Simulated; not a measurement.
{"formula": "Mo4Al", "space_group": "I4/m", "property": "relaxed structure and formation energy", "method": {"name": "r²SCAN", "program": "dft", "known_error": "On alloys and other crystals with few anions or none in our tests, it missed measured formation enthalpies by 0.05 eV per atom and volumes by 1.5% on average. Its competing phases and elements may have used any of our builds. Put on one zero, their energies agreed within 0.13 meV per atom in nine of ten, but about one magnetic run in fifty ended in another state."}, "notes": ["A learned potential took the relaxation's first steps, and DFT finished it. No distortion of lower symmetry was looked for, except any that an order of spins or orbitals brings, so the crystal may be unstable against one.", "The hull is built from a list of measured and predicted phases of these elements, in the same method. Most of those were relaxed by a learned potential and then loosely by DFT, which in a few left the potential's cell as it was.", "In our tests the cohesive energies of 22 transition metals missed by 0.4 eV per atom on average, and a compound carries its elements' errors in proportion.", "The states at the Fermi level are averaged over about 0.1 eV.", "The formation energy is relative to bcc Mo and fcc Al.", "Our list of phases has no other structure of this formula, so none was compared."], "values": {"formation_energy_eV_per_atom": -0.122, "energy_above_hull_meV_per_atom": 83, "cohesive_energy_eV_per_atom": 5.34, "band_gap_eV": 0.0, "states_at_fermi_level_per_eV_per_atom": 0.54, "unenhanced_sommerfeld_coefficient_mJ_per_K2_per_mol_of_atoms": 1.27, "density_g_per_cm3": 8.85, "volume_Å3_per_atom": 15.41, "magnetic_order": "none", "dimensions_of_bonding": 3, "is_polar": false, "nearest_neighbours_Å": {"Mo–Mo": 2.64, "Mo–Al": 2.77}, "neighbours": {"Mo": "11 Mo (6 at 2.64 to 2.70 and 5 at 3.10 to 3.22 Å) and 3 Al (2 at 2.77 and 1 at 3.04 Å)", "Al": "12 Mo (8 at 2.77 and 4 at 3.04 Å) and 2 Al at 3.16 Å"}, "lowest_mixture_of_other_formulas": [{"formula": "Mo3Al", "space_group": "Pm-3n", "share_of_atoms": 0.8, "formation_energy_eV_per_atom": -0.257, "structure_is_from": "the Materials Project"}, {"formula": "Mo", "share_of_atoms": 0.2}], "energy_above_that_mixture_meV_per_atom": 83}, "structure": {"cell": {"a": 6.98, "c": 3.163}, "sites": [["Mo", "8h", 0.193, 0.3899, 0], ["Al", "2a", 0, 0, 0]], "relaxed_in": "r²SCAN", "before_relaxation": {"source": "a calculated one from the Alexandria database", "space_group": "I4/m", "cell": {"a": 7.018, "c": 3.171}, "sites": [["Mo", "8h", 0.1935, 0.3908, 0], ["Al", "2a", 0, 0, 0]]}}, "notes_on_the_results": {"notes": ["No lower state came from starting with parallel spins."]}, "run_times": {"relaxation_and_ground_state": ["The learned potential PET-MAD, first guess at the structure, which DFT may not use (5 atoms): 12 s on 4 vCPUs (Intel Xeon).", "r²SCAN single point, 5 runs (5 atoms): from 3 s (375 k-points, light settings) to 9 s (160 k-points, spin-polarised) on 4 vCPUs, summing to 32 s.", "r²SCAN relaxation (5 atoms, 648 k-points, 7 steps): 9 s on 4 vCPUs (Intel Xeon 6975P-C).", "r²SCAN single point with band energies (5 atoms, 648 k-points, bands at 409 k-points): 9 s on 4 vCPUs (Intel Xeon 6975P-C).", "Together these used 4.1 vCPU-minutes."]}}